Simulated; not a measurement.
{"formula": "Al2(SeO4)3", "space_group": "R-3", "property": "surface energy and band edges", "of": {"face": "(1 0 -1 4)", "termination": "O, with O at 0.17 Å and AlO at 0.26 Å beneath it as cut"}, "method": {"name": "r²SCAN on a slab, with HSE06 for the band edges that are marked so", "program": "dft", "known_error": "In our tests on ten faces, ionisation energies were on average 0.4 eV off in HSE06 and 0.8 in r²SCAN, and up to 1.1 and 1.7 too low (MgO), and seven faces' affinities 0.3 and 0.4 eV off on average, and up to 0.9 and 1.2; the surface energy is untested."}, "notes": ["The band edges are the crystal's own, and leave out the face's states in the gap.", "The cut parts a slightly buckled plane of atoms, and a face that ends in the whole plane can have very different values.", "The cut breaks 7.9 Al–O (1.89 Å) bonds per nm², for the two new faces together.", "The slab is bare and stoichiometric. A learned potential (PET-OMat) chose its cut and starting positions, from which r²SCAN relaxed it, with its middle held. A reconstruction may have been missed.", "The remaining notes are on the crystal's structure and ground state.", "The gap in r²SCAN is typically 20 to 30% too narrow, by our tests."], "caution": "The crystal's structure or ground state is in some doubt; see the notes after the results.", "structure": {"cell": {"a": 8.309, "c": 22.288}, "sites": [["Al", "6c", 0, 0, 0.1422], ["Al", "6c", 0, 0, 0.3514], ["Se", "18f", 0.0024, 0.2871, 0.7489], ["O", "18f", 0.0151, 0.8164, 0.1872], ["O", "18f", 0.0343, 0.1914, 0.0886], ["O", "18f", 0.0895, 0.2149, 0.3998], ["O", "18f", 0.0928, 0.2156, 0.6969]], "relaxed_in": "r²SCAN", "starting_structure": "a calculated one from the Materials Project", "slab": {"atoms": 170, "thickness_A": 22.0, "surface_cell": {"a": 8.31, "b": 12.13, "gamma": 90.0}}}, "values": {"surface_energy_J_per_m2": 0.61, "ionisation_energy_eV": 8.6, "electron_affinity_eV": 4.24, "ionisation_energy_hse06_eV": 9.52, "electron_affinity_hse06_eV": 3.82, "gap_at_face_eV": 3.98, "filled_surface_states_above_valence_top_eV": 0.23, "empty_surface_states_below_conduction_bottom_eV": 0.15, "tensile_surface_stress_averaged_over_directions_N_per_m": 0.9, "outer_atoms_move_out_from_slab_middle_A": {"O": 0.08}}, "ground_state": {"method": "r²SCAN", "program": "dft", "energy_above_hull_meV_per_atom": 0, "magnetic_order": "none"}, "notes_on_the_results": {"notes": ["The remaining notes are on the crystal's structure and ground state.", "Learned potentials relaxed some other structures of this formula and put them higher, and DFT didn't calculate them, so one may still be lower."]}, "run_times": {"this_property": ["The learned potential PET-OMat, first guess at the structure, which DFT may not use (34 atoms): 8 s on 4 vCPUs (Intel Xeon).", "The learned potential PET-OMat, screening and relaxations of candidate slabs, 4 runs: from 3.7 min (at most 128 atoms, 1 face) to 12 min (at most 128 atoms, 9 faces) on 16 vCPUs (AMD EPYC), summing to 30 min.", "r²SCAN relaxation in a fixed cell, 6 runs (4 k-points, cell with vacuum): from 15 s (68 atoms, 6 steps) to 78 s (170 atoms, 7 steps) on 16 vCPUs, summing to 4.3 min.", "r²SCAN single point, 8 runs (cell with vacuum): from 15 s (102 atoms, 2 k-points) to 75 s (102 atoms, 9 k-points) on 16 vCPUs, summing to 5.3 min.", "r²SCAN single point, 4 runs: from 44 s (68 atoms, 4 k-points, cell with vacuum) to 78 s (34 atoms, 36 k-points) on 4 vCPUs (Intel Xeon), summing to 4.5 min.", "r²SCAN single point with band energies, 3 runs (cell with vacuum): from 38 s (102 atoms, 9 k-points, bands at 8 k-points) to 2.9 min (170 atoms, 6 k-points, bands at 17 k-points) on 16 vCPUs (AMD EPYC), summing to 5.0 min.", "r²SCAN single point with band energies (34 atoms, 16 k-points, bands at 1 k-point): 25 s on 4 vCPUs (Intel Xeon).", "HSE06 single point with band energies (34 atoms, 16 k-points, bands at 1 k-point): 20 s on 16 vCPUs (AMD EPYC).", "HSE06 single point, 3 runs (cell with vacuum): from 28 s (68 atoms, 4 k-points) to 1.9 min (102 atoms, 2 k-points) on 16 vCPUs, summing to 3.8 min.", "Together these used 13 vCPU-hours.", "These runs were for 3 cuts of its faces together."]}}